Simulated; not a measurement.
{"formula": "Mg2CdPuO6", "space_group": "R3", "property": "Bader charges", "method": {"name": "r²SCAN+U (U = 1 eV on Pu), with Bader's analysis of the density", "program": "our DFT code", "known_error": "In our tests on over 100 crystals, our DFT code's and VASP's mean charges of an element differed by 0.01 e in the median, and by about 0.3 e at most, in perchlorates, where our DFT code's match a calculation with all the electrons."}, "notes": ["A Bader charge is not an oxidation state: in a salt it's usually smaller, and in an alloy it also counts how the atoms share the space.", "Our own script averages the atoms' charges, and gives any maximum of the density on a bond between two like atoms of a non-metal or metalloid to those atoms.", "The values leave out spin–orbit coupling.", "The remaining notes are on the crystal's structure and ground state.", "With spin–orbit coupling a gap in r²SCAN+U is usually too narrow, so it needn't be nearer the real one than the gap without.", "r²SCAN+U can choose the wrong magnetic order, or give one to a crystal that really has none."], "caution": "The crystal's structure or ground state is in some doubt; see the notes after the results.", "structure": {"cell": {"a": 5.388, "c": 14.556}, "sites": [["Mg", "3a", 0, 0, 0], ["Mg", "3a", 0, 0, 0.4867], ["Cd", "3a", 0, 0, 0.2079], ["Pu", "3a", 0, 0, 0.6929], ["O", "9b", 0.0162, 0.3502, 0.7598], ["O", "9b", 0.0284, 0.634, 0.2666]], "relaxed_in": "r²SCAN+U (U = 1 eV on Pu)", "starting_structure": "a calculated one from the Alexandria database"}, "values": {"mean_charges_e": {"Mg": 1.76, "Cd": 1.35, "Pu": 2.65, "O": -1.25}, "mean_basin_volumes_Å3": {"Mg": 4.8, "Cd": 14.2, "Pu": 14.0, "O": 14.0}}, "ground_state": {"method": "r²SCAN+U", "program": "our DFT code", "energy_above_hull_meV_per_atom": 88, "magnetic_order": "ferromagnetic"}, "notes_on_the_results": {"notes": ["The remaining notes are on the crystal's structure and ground state.", "The ground state's moments on plutonium are the spins alone, without the orbital moments that spin–orbit coupling brings. The real moments on plutonium, and their order, may be quite different, or they may vanish."]}, "run_times": {"this_property": ["Our DFT code, r²SCAN+U single point with Bader charges (10 atoms, 392 k-points, spin-polarised): 28 s on 16 vCPUs (Intel Xeon)."]}}